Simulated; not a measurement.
{"material": "amorphous In₂₀Te₈₀", "family": "selector and phase-change alloys", "design": {"base": "Te", "second": "In", "second_percent": 20, "third": null, "third_percent": 0, "fourth": null, "fourth_percent": 0}, "nominal_atomic_percent": {"In": 20.0, "Te": 80.0}, "method": "One cell of this glass. A learned potential (a NEP) made a melt of about 100 atoms at 1400 K. The DFT code then cooled it on r²SCAN+rVV10's own forces, from 1200 to 300 K at 14 K/ps under 0.3 GPa, at Γ, with large-core PAW datasets, a cutoff of 300 eV, a smearing of 0.15 eV, steps of 12 fs and a loose convergence of the electrons. It then relaxed the atoms and the volume at 0 K, with its usual datasets. One cell's values scatter about the glass's. The load was chosen to bring six trial glasses near their measured densities when a learned potential cooled them. So fast a quench leaves more disorder than a real glass has, and the composition may really crystallise or unmix. The DFT code calculated the cells in r²SCAN+rVV10 at Γ, without spin. A cell counts as relaxed if no force is over 0.15 eV/Å. A learned potential proposes how the ions follow a strain or a field, and directions in which it slides are pinned. That can leave one cell's modulus a fifth too high. The moduli are Voigt's averages, an upper bound. Neighbours are counted within 0.4 Å of the sum of their covalent radii but not across four-membered rings, and their means are over the atoms. The mean bond length averages each kind of bond's median. The formation energy is from the elements' crystals, in the same build and at the same cutoff but on their own k-meshes, with no correction. The electrons' responses are plain r²SCAN's. ε∞ and the Born charges are by perturbation theory, on a shifted 2×2×2 mesh. The spectrum is the DFT code's, of independent electrons on a 2×2×2 mesh, with the empty bands raised by HSE06's shift. Tauc's line is fitted where α is 100,000 to 400,000 per cm. The index is at 1550 nm, from that spectrum alone. The index leaves out the defects' absorption, below the Tauc gap or under 0.25 eV in r²SCAN. From that cut up to the foot of the range of Tauc's fit, or to 0.2 eV above the cut if that is higher, ε₂ is capped by a curve of Tauc's form, (1 − cut/E)², which is scaled to meet the spectrum there, so that ε₂ falls to zero with no step. That shape is a choice. The cut, and the share of ε₂ that the cap keeps, are the whole glass's. A nearly gapless cell's index can be a fifth from the others'. The gap between a cell's HSE06 levels is left out where its gap at Γ in r²SCAN+rVV10 is under 0.25 eV, as such a cell may have a lower state with spin.", "check_against_measurements": "None of these values has been checked against measurements.", "atoms_in_the_cell": {"In": 20, "Te": 80}, "density_g_per_cm3": 5.658, "youngs_modulus_gpa": null, "mean_coordination": 2.7, "mean_bond_length_angstrom": 2.839, "formation_energy_ev_per_atom": -0.113, "refractive_index": 3.777, "tauc_gap_ev": 0.99, "bulk_modulus_gpa": null, "shear_modulus_gpa": null, "hse06_gap_between_levels_at_gamma_ev": null, "failures": ["It gave no response to a field. Its gap in r²SCAN is under 0.25 eV, at Γ or on a 2×2×2 mesh, which is too narrow for a response to a field."], "structure_relaxed_by_dft": {"cubic_cell_side_angstrom": 15.425, "positions_angstrom": {"In": [[12.615, 12.766, 15.014], [0.803, 13.375, 12.627], [0.85, 10.896, 0.797], [5.899, 12.803, 6.248], [4.239, 0.149, 12.078], [10.024, 10.226, 4.566], [9.654, 14.036, 5.304], [5.908, 3.859, 2.243], [4.403, 12.043, 13.894], [11.788, 2.793, 12.172], [8.98, 11.629, 12.702], [7.524, 1.693, 14.375], [8.294, 3.306, 10.337], [12.794, 13.56, 10.857], [6.775, 6.705, 4.285], [5.857, 14.812, 2.811], [6.917, 1.036, 6.846], [14.841, 6.009, 5.785], [4.426, 4.49, 9.579], [14.869, 1.168, 4.06]], "Te": [[3.827, 13.946, 9.752], [8.351, 13.634, 2.819], [2.415, 8.805, 3.678], [10.024, 0.98, 15.285], [8.102, 13.958, 7.677], [10.885, 9.687, 13.379], [2.831, 14.335, 14.274], [9.585, 6.446, 4.101], [14.2, 2.7, 6.442], [10.532, 11.402, 0.781], [8.377, 4.923, 1.3], [8.4, 2.644, 5.157], [7.472, 10.944, 10.479], [0.879, 8.46, 8.566], [10.054, 1.128, 10.589], [5.939, 2.067, 9.333], [3.605, 13.101, 2.711], [13.037, 11.455, 7.652], [3.736, 10.943, 0.99], [5.396, 1.447, 0.857], [7.993, 7.223, 10.025], [11.806, 12.286, 4.86], [7.701, 4.268, 13.001], [7.265, 10.141, 0.697], [14.727, 0.15, 11.657], [9.899, 8.117, 6.393], [11.89, 2.104, 8.453], [1.988, 5.515, 4.834], [1.793, 4.044, 8.641], [14.657, 4.095, 2.507], [10.449, 4.941, 13.347], [6.798, 8.765, 6.291], [4.74, 8.154, 13.516], [12.364, 14.175, 8.135], [5.483, 6.891, 8.781], [3.903, 8.929, 6.262], [12.638, 4.476, 4.79], [3.922, 11.374, 7.578], [13.996, 11.02, 10.378], [14.541, 4.835, 13.687], [1.578, 3.245, 0.855], [4.733, 15.303, 5.414], [7.185, 11.02, 4.323], [6.972, 15.134, 12.465], [10.016, 10.759, 9.312], [1.194, 12.3, 10.099], [7.067, 12.716, 14.634], [1.094, 8.413, 12.81], [12.389, 0.351, 2.91], [4.044, 10.267, 11.81], [4.343, 4.515, 12.443], [14.749, 11.3, 13.856], [0.854, 8.093, 1.195], [13.493, 3.634, 10.151], [10.892, 13.864, 12.948], [13.446, 8.276, 1.634], [13.679, 8.408, 4.437], [10.38, 8.799, 2.129], [7.455, 8.486, 13.919], [9.456, 5.239, 8.767], [2.005, 1.322, 2.733], [14.335, 14.599, 0.867], [0.316, 10.172, 4.986], [3.869, 5.476, 1.1], [2.617, 2.401, 12.438], [13.937, 7.505, 13.333], [10.85, 1.107, 5.372], [0.021, 0.004, 7.965], [5.326, 7.728, 2.09], [0.417, 14.279, 5.496], [2.563, 0.934, 8.82], [10.902, 8.555, 10.755], [14.994, 12.493, 2.687], [1.793, 6.911, 10.651], [2.39, 3.053, 6.118], [13.892, 7.301, 8.06], [13.628, 1.484, 13.897], [5.654, 4.252, 5.019], [10.169, 2.858, 1.924], [12.699, 4.198, 0.363]]}}, "notes_on_the_results": {"why_null": "Values of hse06_gap_between_levels_at_gamma_ev that aren't known to be sound are left out. Values of youngs_modulus_gpa, bulk_modulus_gpa and shear_modulus_gpa that aren't known to be sound are left out."}, "run_times": ["melt and quench on a learned NEP in LAMMPS, and an anneal on PET-MAD-S 1.6, of which only 4 hot melts are used here, 6 runs (100 atoms): 629 to 707 s each on 4 vCPUs (Intel Xeon).", "r²SCAN+rVV10 dynamics in the DFT code, for one of a quench's four stages, 16 runs (100 atoms): 2,470 to 7,446 s each on 16 vCPUs (AMD EPYC, Intel Xeon).", "r²SCAN+rVV10 relaxation, 4 runs (100 atoms): 133 to 1,033 s each on 8 vCPUs (AMD EPYC, Intel Xeon).", "r²SCAN+rVV10 elastic constants in the DFT code, with the ions' moves proposed by the learned potential PET-MAD-S 1.6, 4 runs (100 atoms): 165 to 689 s each on 16 vCPUs (AMD EPYC, Intel Xeon).", "r²SCAN optical spectrum and HSE06 levels in the DFT code, 4 runs (100 atoms): 149 to 306 s each on 16 vCPUs (AMD EPYC, Intel Xeon).", "r²SCAN response to a field in the DFT code, 3 runs (100 atoms): 375 to 3,670 s each on 16 vCPUs (AMD EPYC, Intel Xeon).", "r²SCAN+rVV10 force constants in the DFT code, along moves proposed by the learned potential PET-MAD-S 1.6, 3 runs (100 atoms): 122 to 204 s each on 16 vCPUs (AMD EPYC, Intel Xeon)."]}